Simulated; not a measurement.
{"fragment": "Ti(N(CH3)2)2Cl2", "formula": "TiC4H12N2Cl2", "face": "Ti₅Si₃(0001)", "about": "Part of a network of reactions for the thermal atomic layer deposition of Ti5Si3 on itself. The slab was cut from the crystal at rev-vdW-DF2's lattice (a = 7.444, c = 5.105 Å), and is 7.7 Å thick, with its lowest 53% of atoms held and Si and Ti outermost. In rev-vdW-DF2 it had the lowest surface energy of 13 endings of 3 low-index faces that aren't polar, each in its smallest cell, at chemical potentials midway between those of the film's equilibria with its two neighbouring solids. It's a magnet in rev-vdW-DF2, with up to 0.3 μB on an atom, and the learned potentials that proposed its structures take no spin. In rev-vdW-DF2's tests of this slab with Cl, CO and an adatom, a finer k-mesh than the energies' moved an energy of adsorption by up to 0.005 eV (0.2%), and more held layers by 0.08 eV (3.8%), where the percentages are of those energies' mean size. The moments lie in the slab's held underside, and the calculated crystal has none. They vary by a few μB a cell with the method and the k-mesh, at little cost in energy. r²SCAN+rVV10 would make the clean slab a stronger magnet, and 10 meV an atom lower than without spin, but that state isn't used.", "method": "Plane-wave PAW DFT. rev-vdW-DF2 made the structures and vibrations, from starts that learned potentials proposed, and r²SCAN+rVV10, optB88-vdW and RPBE are single points on those structures. optB88-vdW is close kin to rev-vdW-DF2, so their agreement shows little, and RPBE has no dispersion, so it binds large fragments too weakly. A star marks what is adsorbed. Each fragment is alone in its cell on a clean face, where a film that grows is crowded and rough. Energies are electronic, with no zero-point energy unless they say so. The slab is Ti54Si36, with its lowest 48 atoms held, in a cell of 1.44 nm² by 25 Å, with a dipole correction. Its k-mesh is 2×2 shifted for structures and 3×3 shifted for energies, which are extrapolated from a Gaussian smearing of 0.2 eV. Each energy had a search for lower electronic states. rev-vdW-DF2's also tested for a magnet, and the other methods have spin only where it found one. Free molecules and solids were relaxed in rev-vdW-DF2 too, in cells and meshes of their own, and each method has one cutoff for them and the slab. Atoms count as bonded within 1.22 times the sum of their covalent radii plus 0.1 Å, and hollows of different stacking aren't told apart. Wavenumbers are with the slab held still, so by the reduced mass the stretch of a bond to one of its atoms is too low, by up to about half where that atom is much the lighter.", "search": "The learned potential PET-MAD relaxed 112 starts, which were made by bringing the free molecule down onto the face, and as that could put its centre on the slab, 72 more that were docked. It then tried 96 changes to the lowest. Another learned potential relaxed 144 more starts. DFT relaxed 5 of the proposed structures.", "known_errors": ["Against 9 binding energies of H, O and small molecules on Ru, Rh and Ir, derived from measurements, the mean absolute error was 0.33 eV (29% of the mean size) in rev-vdW-DF2, 0.49 (43%) in r²SCAN+rVV10, 0.33 (29%) in optB88-vdW and 0.29 (25%) in RPBE. In rev-vdW-DF2, all of them were too strong. RPBE's error is mostly that of NH₃ and two alkanes, which it binds too weakly or not at all. In rev-vdW-DF2, 7 differences between them of over 0.2 eV (0.61 on average) were 25% off, and 100% had the right sign. So rev-vdW-DF2 missed our pass mark (0.2 eV and 25%, with differences under 50% off and 85% right in sign). Trends between faces are barely tested. No measured case had a halogen, a precursor or a large ligand, or was on Mo or a compound.", "In all 26 whole reactions that were checked against tabulated enthalpies (of metal halides, carbonyls and RuO₄), all four methods put the way from the gaseous precursor to the film too far uphill, by a mean 1.6 to 1.9 eV a molecule (47% to 57% of the mean size). Their spread doesn't show this error, and how it's shared among the steps is unknown.", "A random 75 early fragments were searched again, about three times as hard and from another seed. In rev-vdW-DF2 that found a state over 0.1 eV lower (3% of a mean formation energy) in 6 of them, by at most 0.8 eV. The larger ones among them had had about 50 to 65 starts on PET-MAD, where later ones have 112."], "first_starts_that_became_something_else_on_PET-MAD": {"Ti(N(CH3)2)2Cl* + Cl*": 26}, "adsorption_energy_eV": {"reaction": "Ti(N(CH3)2)2Cl2(g) → Ti(N(CH3)2)2Cl2*", "rev-vdW-DF2": -3.4, "r²SCAN+rVV10": -3.68, "optB88-vdW": -3.46, "RPBE": -1.18, "range": "2.50 eV, 85% of their mean size (0.28 eV without RPBE)", "signs": "agree"}, "formation_energy_eV": {"reaction": "Ti(solid) + 4 CH4(g) + 2 NH3(g) + 2 HCl(g) → Ti(N(CH3)2)2Cl2* + 6 H2(g)", "rev-vdW-DF2": -3.36, "r²SCAN+rVV10": -3.36, "optB88-vdW": -3.72, "RPBE": -0.14, "range": "3.58 eV, 135% of their mean size (0.36 eV without RPBE)", "signs": "agree"}, "desorption": {"about": "Whole, by detailed balance with an ideal gas, assuming that every collision sticks with no barrier, on 15 sites a nm². It may react sooner. The adsorbate's atoms vibrate harmonically on a rigid slab, with imaginary modes and those under 50 cm⁻¹ raised to that, which understates the entropy of what is loosely bound.", "°C": [200, 300, 400], "rev-vdW-DF2_zero_point_change_on_adsorbing_eV": 0.06, "free_energy_of_adsorption_at_10_Pa_eV": {"rev-vdW-DF2": [-1.69, -1.35, -1.01], "r²SCAN+rVV10": [-1.97, -1.63, -1.29], "optB88-vdW": [-1.76, -1.41, -1.07], "RPBE": [0.52, 0.86, 1.2]}, "log10_rate_constant_per_s": {"rev-vdW-DF2": [-14.3, -8.2, -3.9], "r²SCAN+rVV10": [-17.3, -10.6, -6.0], "optB88-vdW": [-14.9, -8.7, -4.4], "RPBE": [9.3, 11.3, 12.7], "range": [26.6, 21.9, 18.7], "range_without_RPBE": [3.0, 2.4, 2.1]}}, "in_rev-vdW-DF2": {"bonded": "Ti to 3 Ti; N to 1 Ti (×2); Cl to 1 Ti", "bonds_to_the_slab_Å": {"Ti1–Ti(s)": [2.95, 2.95, 3.1], "N6–Ti(s)": [2.18], "N15–Ti(s)": [2.18], "Cl20–Ti(s)": [2.44]}, "own_bonds_Å": {"Ti1–N6": 2.02, "C2–N6": 1.48, "N6–C7": 1.49, "Ti1–N15": 2.02, "C11–N15": 1.48, "N15–C16": 1.49, "Ti1–Cl20": 2.34, "Ti1–Cl21": 2.3}, "bader_charge_e": -0.78, "bader_charges_e": {"Ti1": 1.52, "C2": 0.28, "N6": -1.17, "C7": 0.27, "C11": 0.28, "N15": -1.17, "C16": 0.27, "Cl20": -0.65, "Cl21": -0.6}, "work_function_eV": {"clean": 4.54, "with_it": 4.62}, "d_band_centre_of_the_bonded_atoms_when_clean_eV": 0.95, "moment_of_the_cell_μB": {"clean": 2.07, "with_it": 2.01}, "largest_move_of_a_slab_atom_Å": 0.23, "wavenumbers_cm-1": "59 68 74 98 100 133 134 141 148 173 211 213 219 227 232 243 254 257 262 275 311 352 374 443 451 500 517 870 874 994 996 1052 1056 1077 1081 1103 1106 1191 1192 1375 1377 1400 1404 1410 1417 1417 1422 1428 1433 1435 1439 2896 2898 2903 2903 2957 2958 2966 2967 3001 3002 3011 3018", "poses_and_their_eV_above_it_on_the_structures_mesh": [["Ti to 3 Ti; N to 1 Ti (×2); Cl to 1 Ti", 0.0], ["Ti to 2 Si and 3 Ti; C to 1 Ti; H to 1 Ti; N to 1 Ti (×2); Cl to 1 Ti", 0.31], ["Ti to 2 Si and 3 Ti; N to 1 Ti (×2); Cl to 1 Ti", 0.34], ["Ti to 1 Si and 2 Ti; N to 1 Ti (×2); Cl to 1 Ti", 0.43], ["Ti to 1 Si and 3 Ti; N to 1 Ti (×2); Cl to 1 Ti", 0.56]], "structure_Å": "Ti1 0.00 0.00 2.38; C2 2.89 0.52 2.80; H3 3.77 1.15 2.58; H4 3.09 -0.48 2.39; H5 2.77 0.45 3.90; N6 1.68 1.11 2.19; C7 1.45 2.43 2.84; H8 1.53 2.33 3.93; H9 2.20 3.16 2.48; H10 0.46 2.82 2.58; C11 0.98 -2.78 2.80; H12 1.95 -2.47 2.38; H13 0.86 -3.85 2.59; H14 0.99 -2.62 3.89; N15 -0.13 -2.01 2.19; C16 -1.39 -2.46 2.83; H17 -2.22 -1.79 2.59; H18 -1.27 -2.49 3.93; H19 -1.66 -3.47 2.47; Cl20 -2.03 1.17 2.36; Cl21 0.10 -0.06 4.67; Ti(s) -0.12 -1.77 0.03; Ti(s) -1.67 0.97 -0.05; Ti(s) 1.48 1.00 0.03"}, "notes_on_the_results": {"doubts": ["It has no spin in r²SCAN+rVV10, which would make the slab a stronger magnet. Its energy includes rev-vdW-DF2's change with spin less the clean slab's, of 0.00 eV."]}, "run_times": ["a search for a fragment's poses with the learned potential PET-MAD (111 atoms): 1,988 s on 16 vCPUs (AMD EPYC).", "relaxations with a learned potential, and not DFT (111 atoms): 35 s on one shared H100.", "rev-vdW-DF2 relaxation of a slab, 6 runs (90 to 111 atoms): 360 to 2,947 s each on 16 vCPUs (AMD EPYC, Intel Xeon).", "rev-vdW-DF2 single point on a slab, with a search for lower electronic states, 4 runs (90 to 111 atoms): 38 to 9,352 s each on 16 vCPUs (AMD EPYC, Intel Xeon).", "r²SCAN+rVV10 single point on a slab, with a search for lower electronic states, 2 runs (90 to 111 atoms): 334 to 662 s each on 16 vCPUs (Intel Xeon).", "optB88-vdW single point on a slab, with a search for lower electronic states (90 atoms): 889 s on 16 vCPUs (AMD EPYC).", "RPBE single point on a slab, with a search for lower electronic states (90 atoms): 1,175 s on 16 vCPUs (AMD EPYC).", "rev-vdW-DF2 single point on a slab, with a search for lower electronic states (111 atoms): 917 s on 32 vCPUs (AMD EPYC).", "rev-vdW-DF2 force constants of an adsorbate by finite differences in the DFT code, 4 runs (111 atoms): 1,435 to 3,380 s each on 16 vCPUs (AMD EPYC, Intel Xeon).", "optB88-vdW single point on a slab, with a search for lower electronic states (111 atoms): 948 s on 32 vCPUs (AMD EPYC).", "RPBE single point on a slab, with a search for lower electronic states (111 atoms): 851 s on 32 vCPUs (Intel Xeon)."]}